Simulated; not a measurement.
{"formula": "GeO2", "space_group": "P3_121", "property": "a dopant's or impurity's charge states, levels and formation energy", "of": {"defect": "Cl on O's site"}, "series": ["Guests on O's site in GeO2 (P3_121)", "Cl on O's site in different crystals"], "results": {"r²SCAN": {"method": {"name": "r²SCAN supercell at one k-point, searched from several starting structures in PBEsol, corrected for its size, and set against HSE06's band edges, with the energies of the states that are stable or nearly so from a larger supercell of 162 atoms", "program": "VASP 6.6.1 for the supercells and the alignment of the band edges, and our DFT code for the host's permittivities, gap in HSE06 and competing phases, with our own scripts for the search, the relaxations and the size correction", "known_error": "As it's run here, 16 levels of single donors were 0.12 eV from measured ones on average, or 39% of their mean depth. It gave no value for 4 more, which may be the harder ones. The tests of the method as it's run here weren't blind: the calculation, and our rules for which values count, were refined after results on those cases had been seen, though nothing was fitted to them. With earlier builds and no larger supercell, a blind test missed our pass mark on 20 donors, whose depths were 0.15 eV from measured ones on average (75% of the mean depth). Formation energies were checked only for 8 interstitial 3d metals in Si, and were 0.43 eV (16%) from measured ones on average, and mostly too low.", "formation_energies": "They are VASP's, all lowered by 0.08 eV, which is our DFT code's difference from it on single points at a charge of +1, each with its own elements. That is because VASP's PAW files here are lighter."}, "values": {"host_band_gap_in_HSE06_eV": 5.49, "stable_charges": null, "transition_levels": [{"charges": "+1/0", "above_valence_band_eV": null, "below_conduction_band_eV": null}, {"charges": "0/-1", "above_valence_band_eV": null, "below_conduction_band_eV": null}], "formation_energy_with_fermi_level_at_valence_band_top_eV": {"+1": -2.29, "0": null, "-1": 6.88}, "formation_energy_with_fermi_level_in_mid_gap_eV": null, "growth_for_these_energies": {"favours_the_defect": "most", "chemical_potentials_from_elements_at_0_K_eV": {"Cl": -1.37, "O": -2.64}, "in_equilibrium_with": ["elemental Ge", "solid GeCl₄ from the Materials Project"]}, "unpaired_electrons": {"+1": 0, "0": 1, "-1": 0}}, "bader_charges": {"method": "Bader's partition of r²SCAN's density in our DFT code, on VASP's structures and spins, in units of e. They are usually much smaller than formal charges.", "by_the_cell's_charge": {"+1": {"atom_that_it_replaces": -1.27, "nearest_neighbours": [{"element": "Ge", "count": 1, "mean_charge": 2.41, "in_the_perfect_crystal": 2.53}]}, "−1": {"guest": -0.64, "atom_that_it_replaces": -1.27, "nearest_neighbours": [{"element": "Ge", "count": 3, "mean_charge": 2.11, "in_the_perfect_crystal": 2.53}, {"element": "O", "count": 4, "mean_charge": -1.26, "in_the_perfect_crystal": -1.27}]}}}, "second_code": {"method": "Our DFT code repeated the stable states in r²SCAN as single points on VASP's structures and spins, with its own PAW files and its own energies of the elements. It then searched each for a lower electronic state, with the spin free and the atoms held. The structures, the band edges, any change in a larger supercell and any hydrogen-like estimate are taken from the first calculation, so those aren't checked. For a localised carrier only the closed shell at its structure was repeated, since its energy is taken from that.", "search_by_charge": {"+1": "It found no state more than 0.05 eV lower.", "−1": "It found no state more than 0.05 eV lower."}}}, "HSE06": {"method": {"name": "HSE06 supercell at one k-point, with the atoms relaxed from where r²SCAN left them after a search in PBEsol, and corrected for its size, with r²SCAN's changes of energy in a larger supercell of 162 atoms", "program": "Our DFT code, after the semilocal runs in VASP 6.6.1, with our own scripts for the search, the relaxations and the size correction", "known_error": "As it's run here, 19 levels of single donors were 0.10 eV from measured ones on average, or 32% of their mean depth. It gave no value for 1 more, which may be the harder ones. The tests of the method as it's run here weren't blind: the calculation, and our rules for which values count, were refined after results on those cases had been seen, though nothing was fitted to them. With an earlier build of VASP, no larger supercell and the atoms held, a blind test missed our pass mark on 20 donors, whose depths were 0.13 eV from measured ones on average (59% of the mean depth)."}, "values": {"host_band_gap_eV": 5.59, "stable_charges": [1, -1], "further_charges_may_be_stable": true, "transition_levels": [{"charges": "+1/-1", "above_valence_band_eV": 4.75, "below_conduction_band_eV": 0.84}]}}, "DD-RSH-CAM": {"method": {"name": "DD-RSH-CAM supercell at one k-point, with the atoms relaxed from where r²SCAN left them after a search in PBEsol, and corrected for its size, with r²SCAN's changes of energy in a larger supercell of 162 atoms", "program": "Our DFT code, after the semilocal runs in VASP 6.6.1, with our own scripts for the search, the relaxations and the size correction", "known_error": "As it's run here, 20 levels of single donors were 0.15 eV from measured ones on average, or 50% of their mean depth, and mostly too deep. The tests of the method as it's run here weren't blind: the calculation, and our rules for which values count, were refined after results on those cases had been seen, though nothing was fitted to them. With an earlier build of VASP, no larger supercell and the atoms held, a blind test missed our pass mark on 17 donors, whose depths were 0.19 eV from measured ones on average (79% of the mean depth)."}, "values": {"host_band_gap_eV": 8.38, "stable_charges": [1, -1], "further_charges_may_be_stable": true, "transition_levels": [{"charges": "+1/-1", "above_valence_band_eV": 6.6, "below_conduction_band_eV": 1.77}]}}}, "explaining_quantities": {"about": "These are for the first supercell, and the charges that came out stable, except those whose energy is only an estimate. Each functional relaxes from the last one's structure, and stops once it's predicted to gain under 8 meV more (16 in r²SCAN, after its first step), so distances may be a few hundredths of an Å off its own minimum, or still the last one's. One k-point can split bonds that should be equal, by as much as 6% for a soft centre in a narrow gap, and so a splitting of that size doesn't show a real distortion. A guest's move off its site may be false too. Orbitals are Kohn–Sham ones at the supercell's one k-point, which misses the band edges, and count from that functional's own valence-band top with no correction for the cell's charge, so they aren't transition levels. The nearest atoms needn't all be bonded.", "host_band_edges_on_r²SCAN's_structure_with_the_mean_potentials_aligned": {"r²SCAN": {"valence_band_top_eV": 0.0, "conduction_band_bottom_eV": 4.24}, "HSE06": {"valence_band_top_eV": -0.88, "conduction_band_bottom_eV": 4.61}}, "host_static_permittivity_in_r²SCAN_principal_values": [5.9, 5.9, 6.0], "r²SCAN": {"moments_and_shares": "within VASP's atomic spheres", "nearest_atoms_of_the_replaced_atom_Å": {"Ge": [1.76, 1.77]}, "by_charge": {"+1": {"is_settled": false, "nearest_atoms_Å": {"Ge": [2.12, 2.94]}, "guest_off_its_site_Å": 0.35, "largest_move_of_a_host_atom_Å": 1.26, "the_cell's_moment_μB": 0, "highest_filled_orbital": {"eV": 0.26, "percent_on_the_guest": 34}, "lowest_empty_orbital": {"eV": 4.37, "percent_on_the_guest": 1}}, "0": {"is_settled": false, "nearest_atoms_Å": {"Ge": [2.15, 2.61]}, "guest_off_its_site_Å": 0.85, "largest_move_of_a_host_atom_Å": 0.49, "percent_of_the_trapped_carrier_on_the_guest": 16}, "-1": {"is_settled": false, "nearest_atoms_Å": {"Ge": [2.35, 2.71, 2.82], "O": [2.74, 2.77, 2.79, 2.86, 2.92]}, "guest_off_its_site_Å": 1.5, "largest_move_of_a_host_atom_Å": 0.55, "the_cell's_moment_μB": 0, "highest_filled_orbital": {"eV": 1.72, "percent_on_the_guest": 28}, "lowest_empty_orbital": {"eV": 4.64, "percent_on_the_guest": 1}}}}, "HSE06": {"moments_and_shares": "Hirshfeld's and Voronoi's, in our DFT code", "nearest_atoms_of_the_replaced_atom_Å": {"Ge": [1.74, 1.74]}, "by_charge": {"+1": {"nearest_atoms_Å": {"Ge": [2.1, 2.95]}, "guest_off_its_site_Å": 0.36, "largest_move_of_a_host_atom_Å": 1.28, "the_cell's_moment_μB": 0, "highest_filled_orbital": {"eV": 0.32, "percent_on_the_guest": 47}, "lowest_empty_orbital": {"eV": 5.92, "percent_on_the_guest": 1}}, "-1": {"nearest_atoms_Å": {"Ge": [2.73, 2.79], "O": [2.75, 2.75, 2.76, 2.87]}, "guest_off_its_site_Å": 1.53, "largest_move_of_a_host_atom_Å": 0.54, "the_cell's_moment_μB": 0, "highest_filled_orbital": {"eV": 2.23, "percent_on_the_guest": 27}, "lowest_empty_orbital": {"eV": 6.2, "percent_on_the_guest": 2}}}}, "DD-RSH-CAM": {"moments_and_shares": "Hirshfeld's and Voronoi's, in our DFT code", "nearest_atoms_of_the_replaced_atom_Å": {"Ge": [1.71, 1.72]}, "by_charge": {"+1": {"nearest_atoms_Å": {"Ge": [2.1], "O": [2.98]}, "guest_off_its_site_Å": 0.38, "largest_move_of_a_host_atom_Å": 1.34, "the_cell's_moment_μB": 0, "highest_filled_orbital": {"eV": 0.64, "percent_on_the_guest": 64}, "lowest_empty_orbital": {"eV": 8.76, "percent_on_the_guest": 1}}, "-1": {"nearest_atoms_Å": {"Ge": [2.75, 2.78], "O": [2.73, 2.73, 2.75, 2.89]}, "guest_off_its_site_Å": 1.56, "the_cell's_moment_μB": 0, "highest_filled_orbital": {"eV": 3.04, "percent_on_the_guest": 28}, "lowest_empty_orbital": {"eV": 9.03, "percent_on_the_guest": 1}}}}}, "structure": {"host": {"relaxed_in": "r²SCAN", "relaxed_by": "our DFT code", "cell": {"a": 4.988, "c": 5.674}, "sites": [["Ge", "3a", 0.4511, 0, "1/3"], ["O", "6c", 0.093, 0.6968, 0.4232]], "starting_structure": "a measured one from the Crystallography Open Database"}, "defect_in_r²SCAN": {"supercell_vectors_Å": [[-4.988, -8.639, 0.0], [-9.975, 0.0, 0.0], [0.0, 0.0, -11.349]], "the_16_nearest_atoms_from_the_guest_by_charge_Å": {"+1, not settled": [["Ge", 1.41, 1.46, -0.62], ["Ge", 0.37, -1.91, 2.19], ["O", -2.18, -1.72, -1.08], ["O", -0.44, -0.54, 2.91], ["O", -0.3, -0.37, -2.96], ["O", 2.37, 1.69, 0.84], ["O", 0.41, 2.82, -1.1], ["O", -0.21, -2.92, 0.91], ["Ge", -1.97, -0.62, -2.46], ["O", -2.67, 1.73, 0.86], ["O", 2.06, -1.54, 2.06], ["O", 2.4, 1.03, -2.01], ["Ge", -1.14, -3.06, -0.61], ["O", -2.59, 0.95, -1.95], ["O", 2.84, -1.6, -1.05], ["O", -0.32, 3.06, 1.81]], "0, not settled": [["Ge", 1.73, 1.18, -0.49], ["Ge", 1.1, -1.74, 1.61], ["O", 0.81, 2.61, -0.9], ["O", -2.38, 1.33, 1.0], ["O", -0.05, -0.86, -2.8], ["O", -1.83, -2.2, -0.86], ["O", -2.39, 0.43, -1.81], ["Ge", -1.7, -1.13, -2.27], ["O", 2.69, 1.23, 0.98], ["O", 0.18, -1.05, 3.02], ["O", 0.02, 2.57, 1.96], ["O", 2.64, 0.57, -1.86], ["O", 0.25, -3.25, 1.08], ["Ge", -3.35, 0.87, -0.4], ["O", -2.36, -1.72, 1.95], ["Ge", -0.74, -3.5, -0.36]], "-1, not settled": [["Ge", 2.3, 0.47, 0.05], ["Ge", -1.19, -1.21, -2.12], ["O", -2.12, 1.12, 1.33], ["O", -2.13, 0.26, -1.75], ["O", 1.74, 2.13, -0.45], ["Ge", 1.82, -1.49, 1.55], ["O", 0.49, -1.0, -2.63], ["O", -1.39, -2.42, -0.85], ["Ge", -2.91, 0.67, -0.2], ["O", 0.56, 2.16, 2.24], ["Ge", -1.1, 2.5, 1.75], ["O", 0.8, -1.0, 2.99], ["O", 0.98, -2.99, 1.0], ["O", -1.76, -1.92, 2.07], ["O", 3.13, 0.1, -1.5], ["Ge", -0.14, -3.51, -0.23]]}}}, "notes": {"on all the methods": ["Charges from +1 to −1 were calculated, in a supercell of 72 atoms whose images lie 10.0 Å apart. There, at one mean-value k-point, away from Γ, VASP relaxed 54 defect structures with PBEsol, and then, with r²SCAN, the best at each charge that the defect held. A relaxation stops, often at its first step in the second functional, once it is predicted to gain under 4 meV more in the first or 8 meV in the second (16 after its first step), and that gain is counted. One that runs out of steps may have up to 50 meV left. The size correction (after Kumagai and Oba) uses a static permittivity of 5.9 to 6.0 by axis. Of the structures in PBEsol, 36 began from random distortions, at charges of +1, 0 and −1, and twelve of these came to no usable end. Where PBEsol left other forms near the best there, the lowest few were relaxed in r²SCAN too. Last, four in PBEsol began from the best structure of a nearby charge. That stage, with its finds carried to nearby charges, lowered the first supercell's own state by 0.22 eV at +1. Since the first supercell's size can decide between close structures, one more of them, at a charge of −1, was relaxed in r²SCAN in a larger one too. No clearly lower state came of that.", "Only the nearest neighbours are listed, so longer bonds may be left out.", "Every value leaves out spin–orbit coupling, which in r²SCAN hardly changes the host's gap.", "The host was relaxed with its symmetry kept. On a coarser k-mesh that both codes took, VASP's gap with the supercell's PAW files differs from our DFT code's in HSE06 by −0.032 eV (−0.6%), and in DD-RSH-CAM by −0.039 eV (−0.5%).", "DD-RSH-CAM's share of exact exchange comes from the electronic permittivity in r²SCAN, and wasn't made self-consistent. Fitted to the screening in the random-phase approximation on r²SCAN's bands, its inverse range is 1.37 Å⁻¹.", "The search can still miss a lower structure. In 91 settled defects of a random sample, twelve further random starting structures at each charge that they held lowered the least energy at some Fermi level by over 0.1 eV in 11, in r²SCAN's first supercell. The median of those falls was 0.4 eV (17% of the gap), and the largest 1.9 eV. Counting unstable charges too, 27 of 424 states fell by over 0.1 eV. This record's values include no such further random structures.", "At a charge of +1, the stage with random starts replaced the search's earlier state, for a gain of under 0.5 eV. That earlier state didn't go on to any larger supercell or hybrid, where it could be the lower. ", "To scale any error here, 0.1 eV is 1.8% of this crystal's gap in HSE06. The tests and other runs of ours that the methods' notes cite mostly used earlier builds of the programs."], "on r²SCAN": ["Aligned by the mean electrostatic potential, HSE06's valence-band top lies 0.88 eV below r²SCAN's, and its conduction-band bottom 0.37 eV above r²SCAN's, whose gap is 4.24 eV with the supercell's settings. Unless it is said below, a deep level stays put while those edges move, so its depth changes by that edge's shift.", "With r²SCAN, VASP also relaxed the states that are stable or nearly so in a larger supercell, of 162 atoms whose images lie 14.3 Å apart, and corrected them likewise. That changed their energies by +0.06 eV at +1, −0.03 eV at 0 with the electron trapped and +0.05 eV at −1. The results include those changes, while the structures and the relaxation that follows a capture are the first cell's. Any other charge takes the change of the nearest one that was repeated without a trapped carrier. Counting from the valence-band top, the first cell alone gave (+1/0) at 4.53 eV; (0/−1) at 4.65 eV. Not all of that is settled.", "The charges' crossing (+1/−1) lies 4.59 eV above the valence-band top.", "At a charge of +1, it has 1 Ge at 2.12 Å, where O had 2 Ge at 1.75 Å (of which 1 Ge is now 2.94 Å away), and lies 0.3 Å off the site, and one Ge atom has moved 1.3 Å away from the defect's site. At a charge of −1, it has 3 Ge at 2.35 to 2.82 Å and 4 O at 2.74 to 2.86 Å, where O had 2 Ge at 1.75 Å and 2 O at 2.81 to 3.02 Å, and lies 1.5 Å off the site. At a charge of 0 the defect has the localised electron. 40% of its orbital is on one Ge, with 16% on one Cl and 34% in all on three O nearby. The Ge's 4 bonds to O, of 1.73 to 1.96 Å, lengthen by between 0.07 and 1.30 Å. The Ge moves 1.08 Å relative to those neighbours. A bond breaks between one Ge and one O, which part from 1.96 to 3.25 Å.", "The following capture's numbers are only for information, and aren't settled, since the energy of one of its two charges isn't. At a charge of 0 the defect can capture a hole from the valence-band top, which frees 4.44 eV. The atoms then move, by 12.3 amu^½ Å in mass-weighted distance, and give 2.05 eV to phonons, so the emission peaks at 2.39 eV. Of that relaxation, 0.43 eV is the correction for the cell's size, mostly for the ions' polarisation beyond it. The motion and its forces are only those within the cell. By the forces that set off that motion, the phonons' mean energy is 49 meV, and so the Huang–Rhys factor is 42. That makes the band 0.74 eV wide at half its height in the cold, and 0.87 eV at 300 K. The two states' parabolas cross 0.70 eV up, which is the classical barrier to capture without light. Any error in HSE06's gap passes into these energies.", "The search stops at a charge of +1, though the defect may have more electrons to lose. So a level may be missing, and the formation energy too high where the Fermi level is low.", "At a charge of 0 the electron is loosely trapped. In our tests such ones came out up to 1.1 eV deeper than in HSE06, so that charge's energy and levels aren't settled. That charge may be the lowest in mid-gap, so the energy there isn't settled.", "These numbers aren't settled, and are only for information. The charges that came out stable are +1, 0 and −1. With the Fermi level at the valence-band top, the formation energy came out at 2.14 eV at a charge of 0. A localised carrier's energy is from an orbital of the distorted cell without it, and moves with its band edge from r²SCAN to HSE06. Counted from the valence-band top, the runs put the level (+1/0) at 4.44 eV and the level (0/−1) at 4.74 eV. In mid-gap the formation energy came out at 0.45 eV.", "Cl₂ and O₂ are taken as no richer than at 1000 K and 1 bar, and all else is at 0 K. With the Fermi level less than 2.29 eV above the valence-band top its energy is below zero, so it would form until it had pushed the Fermi level back.", "The supercell's shape and volume were held, and the strain around this Cl reaches its images, so the formation energies may be too high or too low.", "HSE06 often makes so wide a gap too narrow, by a few tenths of an eV or, in the widest, by over 2 eV, so levels may lie further from one edge or both than is given, and one just inside the true gap may be missed. The edges' error also passes into the formation energies of charged states, and of those with a shallow or localised carrier.", "The chemical potentials rest on energies at 0 K in r²SCAN, by our DFT code, of the elements, the host and any competing phases, each relaxed within its symmetry and searched for lower magnetic states in small cells. Those phases were picked from lists of known and predicted crystals by earlier calculations and learned potentials' estimates, so one may have been missed. Unmeasured cells that seem to be only the host with a little of the guest weren't counted.", "The potentials depend on a compound that is made of molecules, and is counted as a solid at 0 K. If it's a gas in a real growth, the defect's cost could differ by an eV or more.", "Between the charges +1 and −1 this Cl's Bader charge changes by only 0.11 e, so the carriers that make that difference probably lie mostly on the host's atoms."], "on HSE06": ["Our DFT code then relaxed the perfect cell and four of the defect's structures in HSE06, on the same lattice. The perfect cell's atoms moved by up to 0.06 Å, which gained 0.86 eV, and the defect's structures were given the same moves beforehand. The valence-band top and the gap of 5.58 eV are HSE06's by our DFT code for the crystal's own cell, whose atoms were relaxed likewise, but on a k-mesh and with its symmetry kept. That widened the gap by 0.10 eV.", "At each structure's end our DFT code searched for a lower electronic state, with the net spin free. The atoms were held in that search, so it can miss a state that is lower only once they have moved. For the states that count it found none more than 0.03 eV lower.", "With r²SCAN, VASP also relaxed the states that are stable or nearly so in a larger supercell, of 162 atoms whose images lie 14.3 Å apart, and corrected them likewise. That changed their energies by +0.06 eV at +1, −0.03 eV at 0 and +0.05 eV at −1. HSE06 wasn't run in that cell, and its energies at those charges are given the same changes. Any other charge takes the change of the nearest one that was repeated without a trapped carrier. Where its own electron is spread and not trapped, that state takes the change of the one without it.", "As the Fermi level rises through the gap, the defect's charge goes from +1 to −1. (+1/−1) lies 4.75 eV above the valence-band top and 0.84 eV below the conduction-band bottom. It takes more than one electron at once (negative U), and there the charge 0 lies 0.30 eV higher.", "Counting from the valence-band top, the study from r²SCAN's energies, in HSE06's gap of 5.49 eV on r²SCAN's structure, has (+1/0) at 4.44 eV; (0/−1) unsettled at 4.74 eV. That study's energy at a charge of 0 isn't plain r²SCAN's, whose self-interaction tends to spread a carrier. The trapped electron's energy is taken from its orbital, as calculated in the same structure without that carrier. Not all of that study's levels are settled.", "At a charge of +1, it has 1 Ge at 2.10 Å, where O had 2 Ge at 1.72 Å (of which 1 Ge is now 2.95 Å away), and lies 0.4 Å off the site, and one Ge atom has moved 1.3 Å away from the defect's site.", "The defect's own relaxation in HSE06 gained 0.07 eV at +1, 0.04 eV at 0 and 0.05 eV at −1. With self-interaction taken out, the study in r²SCAN traps an electron 1.05 eV from the conduction-band bottom, at a charge of 0. Methods can differ by half an eV or more on such a carrier, even on one structure.", "The following capture's numbers are only for information, and aren't settled, since one of its two states isn't counted as stable. At a charge of −1 the defect can capture a hole from the valence-band top, which frees 4.44 eV. Of that relaxation, 0.31 eV is the correction for the cell's size, mostly for the ions' polarisation beyond it. The motion and its forces are only those within the cell. By the forces that set off that motion, the phonons' mean energy is 39 meV, and so the Huang–Rhys factor is 58. That makes the band 0.70 eV wide at half its height in the cold, and 0.88 eV at 300 K. The two states' parabolas cross 0.53 eV up, which is the classical barrier to capture without light. Any error in HSE06's gap passes into these energies. This capture is at the level (0/−1), 4.44 eV above the valence-band top and 1.14 eV below the conduction-band bottom. That isn't among the levels above, since the state at a charge of 0 misses being stable by 0.30 eV where it comes nearest. In that state, with one unpaired electron and 46% of the atoms' spin on one Ge, it has 1 Ge at 2.13 Å, where O had 2 Ge at 1.72 Å (of which 1 Ge is now 2.63 Å away), and lies 0.9 Å off the site.", "The search stops at a charge of +1, though the defect may have more electrons to lose. So a level may be missing where the Fermi level is low.", "HSE06 often makes so wide a gap too narrow, by a few tenths of an eV or, in the widest, by over 2 eV, so levels may lie further from one edge or both than is given, and one just inside the true gap may be missed."], "on DD-RSH-CAM": ["Our DFT code then relaxed the perfect cell and four of the defect's structures in DD-RSH-CAM, on the same lattice. The perfect cell's atoms moved by up to 0.12 Å, which gained 3.44 eV, and the defect's structures were given the same moves beforehand. The valence-band top and the gap of 8.38 eV are DD-RSH-CAM's by our DFT code for the crystal's own cell, whose atoms were relaxed likewise, but on a k-mesh and with its symmetry kept. That widened the gap by 0.43 eV. DD-RSH-CAM's share of exact exchange falls from 100% at short range to 34% at long range, which is the inverse of the crystal's electronic permittivity, and is half way between at 0.3 Å.", "At each structure's end our DFT code searched for a lower electronic state, with the net spin free. The atoms were held in that search, so it can miss a state that is lower only once they have moved. For the states that count it found none more than 0.03 eV lower.", "With r²SCAN, VASP also relaxed the states that are stable or nearly so in a larger supercell, of 162 atoms whose images lie 14.3 Å apart, and corrected them likewise. That changed their energies by +0.06 eV at +1, −0.03 eV at 0 and +0.05 eV at −1. DD-RSH-CAM wasn't run in that cell, and its energies at those charges are given the same changes. Any other charge takes the change of the nearest one that was repeated without a trapped carrier. Where its own electron is spread and not trapped, that state takes the change of the one without it.", "As the Fermi level rises through the gap, the defect's charge goes from +1 to −1. (+1/−1) lies 6.60 eV above the valence-band top and 1.77 eV below the conduction-band bottom. It takes more than one electron at once (negative U), and there the charge 0 lies 0.34 eV higher.", "Counting from the valence-band top, the study from r²SCAN's energies, in HSE06's gap of 5.5 eV, has (+1/0) at 4.44 eV; (0/−1) unsettled at 4.74 eV. That puts (+1/0) 1.05 eV below HSE06's conduction-band bottom. That study's energy at a charge of 0 isn't plain r²SCAN's, whose self-interaction tends to spread a carrier. The trapped electron's energy is taken from its orbital, as calculated in the same structure without that carrier. Not all of that study's levels are settled.", "At a charge of +1, it has 1 Ge at 2.10 Å, where O had 2 Ge at 1.70 Å (of which 1 Ge is now 3.01 Å away), and lies 0.4 Å off the site, and one Ge atom has moved 1.3 Å away from the defect's site.", "The defect's own relaxation in DD-RSH-CAM gained 0.28 eV at +1, 0.14 eV at 0 and 0.15 eV at −1. With self-interaction taken out, the study in r²SCAN traps an electron 1.05 eV from the conduction-band bottom, at a charge of 0. Methods can differ by half an eV or more on such a carrier, even on one structure.", "The following capture's numbers are only for information, and aren't settled, since one of its two states isn't counted as stable. At a charge of −1 the defect can capture a hole from the valence-band top, which frees 6.26 eV. The atoms then move, by 11.0 amu^½ Å in mass-weighted distance, and give 2.54 eV to phonons, so the emission peaks at 3.72 eV. Of that relaxation, 0.33 eV is the correction for the cell's size, mostly for the ions' polarisation beyond it. The motion and its forces are only those within the cell. By the forces that set off that motion, the phonons' mean energy is 42 meV, and so the Huang–Rhys factor is 61. That makes the band 0.77 eV wide at half its height in the cold, and 0.94 eV at 300 K. The two states' parabolas cross 1.4 eV up, which is the classical barrier to capture without light. Any error in DD-RSH-CAM's gap passes into these energies. This capture is at the level (0/−1), 6.26 eV above the valence-band top and 2.12 eV below the conduction-band bottom. That isn't among the levels above, since the state at a charge of 0 misses being stable by 0.34 eV where it comes nearest. In that state, with one unpaired electron and 50% of the atoms' spin on one Ge, it has 1 Ge at 2.11 Å, where O had 2 Ge at 1.70 Å (of which 1 Ge is now 2.64 Å away), and lies 0.9 Å off the site.", "The search stops at a charge of +1, though the defect may have more electrons to lose. So a level may be missing where the Fermi level is low.", "In our tests on oxides of Zn, Cd or main-group metals, DD-RSH-CAM's gap was usually wider than the measured one, in nine of them by 0.7 eV on average. So this gap may be too wide, and levels may lie nearer one edge or both than is given."]}, "run_times": ["HSE06 single point, with a search for lower states, in our DFT code, 2 runs (72 atoms): 205 to 335 s each on 8 vCPUs (AMD EPYC).", "HSE06 relaxation, with a search for lower states, in our DFT code, 5 runs (72 atoms): 194 to 1,134 s each on 8 vCPUs (AMD EPYC, Intel Xeon).", "HSE06 band edges of the host in our DFT code (9 atoms): 13 s on 16 vCPUs (AMD EPYC).", "HSE06 relaxation of the host's own cell in our DFT code (9 atoms): 27 s on 8 vCPUs (AMD EPYC).", "HSE06 band edges of the host in our DFT code (9 atoms): 71 s on 8 vCPUs (Intel Xeon).", "DD-RSH-CAM single point, with a search for lower states, in our DFT code, 2 runs (72 atoms): 363 to 1,129 s each on 8 vCPUs (AMD EPYC, Intel Xeon).", "DD-RSH-CAM relaxation, with a search for lower states, in our DFT code, 5 runs (72 atoms): 320 to 4,829 s each on 8 vCPUs (AMD EPYC, Intel Xeon).", "DD-RSH-CAM band edges of the host in our DFT code (9 atoms): 24 s on 16 vCPUs (AMD EPYC).", "DD-RSH-CAM relaxation of the host's own cell in our DFT code (9 atoms): 123 s on 8 vCPUs (Intel Xeon).", "DD-RSH-CAM band edges of the host in our DFT code (9 atoms): 52 s on 8 vCPUs (Intel Xeon).", "HSE06 single point of a reference in our DFT code, 2 runs (2 atoms): 6 to 10 s each on 8 vCPUs (AMD EPYC).", "r²SCAN single point, with a search for lower states, in our DFT code, 4 runs (72 atoms): 37 to 84 s each on 8 vCPUs (AMD EPYC, Intel Xeon).", "r²SCAN single point of a reference in our DFT code, 2 runs (2 atoms): 4 to 9 s each on 8 vCPUs (AMD EPYC)."]}